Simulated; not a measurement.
{"title": "On fluorinated rutile SnO₂(110), with 9.3 F per nm², one Sn atom takes 3 OiPr in exchange for the surface's halide", "sort": "ligand exchange", "process": "A model of a step in thermal atomic layer etching. Materials and reagents are varied systematically, so this pair needn't be a known or workable etch.", "surface": "fluorinated rutile SnO₂(110), with 9.3 F per nm². The reacting atom is one of the top Sn atoms, chosen for its bonds to F. It starts with 5 O and 1 F as neighbours, of which 1 F is terminal.", "notation": "Each energy is that of its equation's right side less the left, so it's negative where energy is released. What isn't in square brackets is a gas. OiPr is isopropoxide.", "series": [{"series": "On fluorides and fluorinated surfaces, a metal atom takes 3 OiPr in exchange for the surface's halide", "what_changes": "the surface", "here": "fluorinated rutile SnO₂(110), with 9.3 F per nm²"}, {"series": "On fluorinated rutile SnO₂(110), with 9.3 F per nm², one Sn atom takes 3 of an anionic ligand in exchange for the surface's halide", "what_changes": "the ligand", "here": "OiPr"}, {"series": "On fluorinated rutile SnO₂(110), with 9.3 F per nm², one Sn atom takes one OiPr after another", "what_changes": "their number", "here": 3}], "method": {"slab": "The slab was cut from the bulk crystal, with 4 trilayers, of which the lowest 2 are held. Some of the top layer's O were each exchanged for two F, at places that were sought with the learned potential PET-MAD and ranked in r²SCAN+rVV10. Its back has the same ending, which is held too. For this record DFT relaxed all but the 78 held atoms of the slab's 156 (Sn₄₈O₈₄F₂₄), in a periodic cell of 11.71 by 11.71 Å at 70° (1.29 nm²) that is 35 Å high.", "dft": "Plane-wave PAW DFT in our DFT code, with a cutoff of 570 eV (around which the plane waves fade out), the Γ point alone, Gaussian smearing of 0.02 eV and a dipole correction. Each gas is one molecule in a box, at the same cutoff. Structures were converged on r²SCAN+rVV10's own forces, to 0.03 eV/Å unless a doubt says otherwise, by our optimiser, in which a learned potential only chooses the next point. Each energy is then a single point with a search for lower electronic states, magnetic ones included. The values in HSE06-D3(BJ), rev-vdW-DF2, RPBE and ωB97M-V are such single points on r²SCAN+rVV10's structures, and not those methods' own minima or saddles. RPBE has no dispersion term, so can put a state that dispersion binds, as it does a large adsorbed molecule, far too high.", "search": "Each changed surface was searched with the potential PET-MAD-S 1.6, learned from r²SCAN without spin, with D3(BJ) added, in 432 to 768 relaxations from random starts, short hot dynamics, ligands placed anew and hops of anions. Only forms in which every ligand is whole and bonded to the reacting atom, and no other metal atom has moved by over 1.6 Å, were counted. Those counts include a deeper search, from new starts and with more moves of anions, for the surface with 2 OiPr on its Sn atom and 2 F fewer, the surface with 3 OiPr on its Sn atom and 3 F fewer and the surface without its Sn atom and 4 F. The vacancy was also searched without the limit on moves, which gained 0.1 eV at most. More starts were then made from these states' forms and their relatives' (with other ligands, or more or fewer, on this slab or a like one), and most were first relaxed and ranked with a second learned potential. Such a start led DFT to the given form of [the surface with 2 OiPr on its Sn atom and 2 F fewer] and [the surface with 3 OiPr on its Sn atom and 3 F fewer]. This record's counts and times leave out that ranking, and the starts that weren't kept. Molecules' shapes and spins were searched with the learned potential OrbMol-v2. DFT relaxed the lowest one or few of each, and its own lowest is given. A lower form may exist."}, "known_errors": ["This sort missed our check against the temperatures at which chlorosilanes and TiCl₄ begin to etch fluoride powders, which tests only an order. Over 17 cases, the energy of an atom's whole removal from one flat face in r²SCAN+rVV10 put 28 of 38 like pairs (74%) in the measured order, where the mark was 75% and chance gives 50%. Those cases rest on seven slabs, and no other ligand or sort of surface was tested.", "A search with twice the effort and another seed led DFT to a form of one of the changed surfaces over 0.1 eV lower in 11 of 46 repeated cases (by up to 1.33 eV). Those repeats were made without any deeper search. On halides, slabs with 1.5 to 2.1 times the atoms changed 12 cases' energies by 0.076 eV on average (2.1% of their mean size), and by at most 0.22. VASP, on the same structures and where it found the same total moments, changed 26 cases' energies by 0.035 eV on average (1.3% of their mean size), and by at most 0.18. A finer k-mesh changed 24 cases' energies by 0.007 eV on average (0.2% of their mean size), and by at most 0.08.", "With two or more ligands on the atom, one search alone can miss a far lower form. ", "Molecules and crystals passed our check of the changes between like cases, against measured or tabulated enthalpies, which include the vibrations that these energies lack. r²SCAN+rVV10's mean errors, with their shares of the enthalpies' mean size, were 0.17 eV (5%) for 19 sublimations of halides, 0.10 eV (9%) for 13 gaseous dimers and adducts, 0.31 eV (33%) for 9 gas reactions that each exchange two to four F for Cl (half of it from InF₃ alone) and 0.33 eV (35%) for 4 reactions that form gaseous acetylacetonates. In the first two groups its values mostly lie above the enthalpies. On r²SCAN+rVV10's structures the four shares were 4, 8, 50 and 52% in HSE06-D3(BJ); 11, 10, 39 and 46% in rev-vdW-DF2; 43, 42, 41 and 53% in RPBE; 4, 5, 35 and 24% in ωB97M-V.", "Energies are electronic ones, extrapolated to no smearing, with no zero-point, thermal or entropy terms and no spin–orbit coupling. They hold for this slab and coverage, and the slab's size wasn't varied for this case.", "These are differences between minima. No barrier was calculated, nor any decomposition of the ligands, and each gas is the one written molecule, though some would condense or form larger ones."], "doubts": ["Binding on this face changes with the number of layers. On the bare slab, split water is bound about 0.1 eV (6%) more weakly than with five or six."], "values": [{"quantity": "energy to take up the last ligand from its acid", "definition": "[the surface with 2 OiPr on its Sn atom and 2 F fewer] + iPrOH → [the surface with 3 OiPr on its Sn atom and 3 F fewer] + HF", "eV": {"r²SCAN+rVV10": 0.58, "HSE06-D3(BJ)": 0.35, "rev-vdW-DF2": 0.4, "RPBE": 0.41}, "agreement": "The 3 methods with dispersion agree on the sign, and span 0.23 eV, or 40% of r²SCAN+rVV10's value. RPBE, without dispersion, has the same sign as r²SCAN+rVV10."}, {"quantity": "energy for the atom to leave with its ligands", "definition": "[the surface with 3 OiPr on its Sn atom and 3 F fewer] → [the surface without its Sn atom and 4 F] + SnF(OiPr)₃", "eV": {"r²SCAN+rVV10": 4.15, "HSE06-D3(BJ)": 4.17, "rev-vdW-DF2": 3.38, "RPBE": 0.89}, "agreement": "The 3 methods with dispersion agree on the sign, and span 0.79 eV, or 19% of r²SCAN+rVV10's value. RPBE, without dispersion, has the same sign as r²SCAN+rVV10."}, {"quantity": "energy for the atom to leave as its plain halide", "definition": "[the starting surface] → [the surface without its Sn atom and 4 F] + SnF₄", "eV": {"r²SCAN+rVV10": 5.96, "HSE06-D3(BJ)": 5.73, "rev-vdW-DF2": 4.69, "RPBE": 2.67, "ωB97M-V": 5.98}, "agreement": "The 4 methods with dispersion agree on the sign, and span 1.29 eV, or 22% of r²SCAN+rVV10's value. RPBE, without dispersion, has the same sign as r²SCAN+rVV10."}, {"quantity": "energy of the whole removal from this site", "definition": "[the starting surface] + 3 iPrOH → [the surface without its Sn atom and 4 F] + SnF(OiPr)₃ + 3 HF", "eV": {"r²SCAN+rVV10": 6.58, "HSE06-D3(BJ)": 6.3, "rev-vdW-DF2": 5.25, "RPBE": 3.73, "ωB97M-V": 6.57}, "agreement": "The 4 methods with dispersion agree on the sign, and span 1.33 eV, or 20% of r²SCAN+rVV10's value. RPBE, without dispersion, has the same sign as r²SCAN+rVV10."}], "notes": ["In the search for the surface with 2 OiPr on its Sn atom and 2 F fewer, the learned potential met a form 2.49 eV below the given one, in which a ligand was no longer bonded to the reacting atom, and which DFT didn't calculate (DFT met a form 1.39 eV lower in which a ligand was no longer bonded to the reacting atom). That form was passed over, so the state may be metastable.", "With 2 OiPr, 1 of the surface's own O has changed site. That state's energy includes this, on which the methods can differ much.", "In the search for the surface with 3 OiPr on its Sn atom and 3 F fewer, the learned potential met a form 2.59 eV below the given one, in which a ligand was no longer bonded to the reacting atom, and which DFT didn't calculate. That form was passed over, so the state may be metastable.", "With 3 OiPr, 2 of the surface's own O have changed site. That state's energy includes this, on which the methods can differ much.", "With 3 OiPr, the Sn atom has moved 2.6 Å from its site, and is already partly removed."], "states": {"about": "All of these are r²SCAN+rVV10's, unless a key names another method. An atom's number is its place in the cell, and a bonded neighbour is any atom within about 1.3 times the sum of the covalent radii. A slab's gap and edges are those of the whole thin slab at its k-points, surface states and underside included, so they aren't the material's own. Where a molecule has no bound empty level, its LUMO is a state of its box. The dipole is the whole cell's, and is positive where its positive end is on top. Numbers differ from state to state. Positions are those of the reacting atom, its ligands and their bonded neighbours, or of the atoms around a vacancy, with the vacuum along +z.", "each": [{"state": "the starting surface", "formula": "Sn₄₈O₈₄F₂₄", "bonded_neighbours_Å": {"Sn139": "F151 1.90, O109 2.09, O123 2.09, O131 2.09, O127 2.09, O121 2.09"}, "bonds_that_tie_it_to_the_surface_Å": {"Sn139": [2.09, 2.09, 2.09, 2.09, 2.09]}, "bader_charges_e": {"Sn139": 2.65}, "gap_eV": {"r²SCAN+rVV10": 2.17, "HSE06-D3(BJ)": 3.29}, "band_edges_from_the_vacuum_eV": {"r²SCAN+rVV10": {"highest_filled": -9.93, "lowest_empty": -7.76}, "HSE06-D3(BJ)": {"highest_filled": -10.93, "lowest_empty": -7.64}}, "dipole_e_Å": -0.01, "positions_Å": "O109 7.16 0.92 16.07; O121 9.24 0.74 18.04; O123 6.62 -1.09 18.04; O127 5.08 1.10 18.04; O131 7.70 2.94 18.04; Sn139 7.16 0.92 18.15; F151 7.16 0.92 20.05"}, {"state": "the surface with 2 OiPr on its Sn atom and 2 F fewer", "formula": "Sn₄₈C₆H₁₄O₈₆F₂₂", "other_starts_relaxed_by_dft_lie_higher_by_eV": [0.52, 0.52, 0.52, 0.85, 1.28], "bonded_neighbours_Å": {"Sn139": "O155 1.94, O131 2.02, O127 2.14, O123 2.18, O166 2.22, O121 2.55"}, "bonds_that_tie_it_to_the_surface_Å": {"Sn139": [2.02, 2.14, 2.18, 2.55]}, "ligands'_bonds_to_metal_atoms_Å": ["OiPr: O155–Sn139 1.94", "OiPr: O166–Sn139 2.22, O166–Sn144 2.11"], "rise_from_its_starting_place_Å": 0.93, "bader_charges_e": {"Sn139": 2.49, "O155": -1.1, "O166": -1.2, "sum over the ligands": -1.05}, "gap_eV": {"r²SCAN+rVV10": 1.28, "HSE06-D3(BJ)": 2.26}, "dipole_e_Å": 1.44}, {"state": "the surface with 3 OiPr on its Sn atom and 3 F fewer", "formula": "Sn₄₈C₉H₂₁O₈₇F₂₁", "other_starts_relaxed_by_dft_lie_higher_by_eV": [0.54, 0.56, 0.64, 0.64], "bonded_neighbours_Å": {"Sn139": "O154 1.94, O176 1.94, O127 2.09, O123 2.14, O165 2.18"}, "bonds_that_tie_it_to_the_surface_Å": {"Sn139": [2.09, 2.14]}, "ligands'_bonds_to_metal_atoms_Å": ["OiPr: O154–Sn139 1.94", "OiPr: O165–Sn139 2.18, O165–Sn140 2.05", "OiPr: O176–Sn139 1.94"], "rise_from_its_starting_place_Å": 2.03, "bader_charges_e": {"Sn139": 2.48, "O154": -1.12, "O165": -1.2, "O176": -1.15, "sum over the ligands": -1.66}, "gap_eV": {"r²SCAN+rVV10": 1.14, "HSE06-D3(BJ)": 2.1}, "band_edges_from_the_vacuum_eV": {"r²SCAN+rVV10": {"highest_filled": -6.77, "lowest_empty": -5.63}, "HSE06-D3(BJ)": {"highest_filled": -7.6, "lowest_empty": -5.5}}, "dipole_e_Å": 1.54, "positions_Å": "O123 5.26 3.47 19.30; O127 4.95 1.13 18.24; Sn139 5.60 1.54 20.18; Sn140 4.48 -0.83 18.13; O154 7.46 1.11 20.54; C155 8.08 1.58 21.76; C156 9.41 0.86 21.84; C157 8.24 3.09 21.77; H158 7.46 1.29 22.62; H159 9.91 1.09 22.78; H160 10.06 1.17 21.03; H161 9.27 -0.22 21.77; H162 8.90 3.41 20.96; H163 8.67 3.42 22.71; H164 7.28 3.59 21.64; O165 4.84 -0.50 20.13; C166 4.76 -1.49 21.22; C167 3.63 -1.11 22.14; C168 6.11 -1.56 21.90; H169 4.54 -2.44 20.72; H170 3.84 -0.17 22.64; H171 2.69 -1.04 21.60; H172 3.52 -1.90 22.90; H173 6.29 -0.64 22.47; H174 6.11 -2.39 22.61; H175 6.92 -1.70 21.19; O176 4.59 2.01 21.78; C177 3.70 3.15 21.89; C178 4.43 4.32 22.51; C179 2.51 2.69 22.70; H180 3.34 3.45 20.90; H181 5.23 4.66 21.85; H182 4.85 4.03 23.48; H183 3.75 5.16 22.64; H184 2.82 2.39 23.70; H185 2.02 1.84 22.22; H186 1.78 3.50 22.78"}, {"state": "iPrOH", "formula": "C₃H₈O", "bonded_neighbours_Å": {"H1": "O2 0.96"}, "bader_charges_e": {"H1": 0.55, "O2": -1.11}}, {"state": "HF", "formula": "HF", "bonded_neighbours_Å": {"H1": "F2 0.92"}, "bader_charges_e": {"H1": 0.72, "F2": -0.72}}, {"state": "the surface without its Sn atom and 4 F", "formula": "Sn₄₇O₈₄F₂₀", "other_starts_relaxed_by_dft_lie_higher_by_eV": [0.21, 0.46], "bonded_neighbours_Å": {"O109": "Sn85 1.97, Sn90 1.98", "O121": "Sn135 1.94, Sn143 1.95", "O131": "Sn136 1.94, Sn143 1.95", "O123": "Sn139 1.95, Sn133 1.95", "O127": "Sn139 1.95, Sn134 1.95", "Sn139": "O123 1.95, O127 1.95, O110 2.01, O126 2.16, O129 2.16", "Sn143": "O131 1.95, O121 1.95, O111 2.01, O122 2.11, O132 2.11", "Sn133": "O123 1.95, O128 2.04, O117 2.05, O115 2.06, F144 2.09, F149 2.15"}, "gap_eV": {"r²SCAN+rVV10": 1.68, "HSE06-D3(BJ)": 2.74}, "dipole_e_Å": 1.01, "positions_Å": "O109 7.17 0.92 16.01; O121 9.44 0.78 18.42; O123 6.51 -1.29 18.44; O127 4.86 1.07 18.44; O131 7.81 3.11 18.42; Sn133 7.75 -2.73 18.02; Sn139 4.66 -0.83 18.03; Sn143 9.67 2.67 18.02"}, {"state": "SnF(OiPr)₃", "formula": "SnC₉H₂₁O₃F", "bonded_neighbours_Å": {"Sn1": "F2 1.93, O25 1.95, O14 1.95, O3 1.95"}, "bader_charges_e": {"Sn1": 2.48, "F2": -0.73, "O3": -1.16, "O14": -1.16, "O25": -1.15}, "homo_lumo_gap_eV": {"r²SCAN+rVV10": 4.53, "HSE06-D3(BJ)": 5.72}, "positions_Å": "Sn1 8.76 9.70 10.71; F2 7.10 8.81 10.30; O3 8.44 11.54 11.27; C4 8.25 12.56 10.28; C5 7.96 13.84 11.03; C6 7.13 12.19 9.32; H7 9.18 12.68 9.71; H8 7.03 13.74 11.60; H9 8.76 14.06 11.73; H10 7.85 14.68 10.34; H11 7.37 11.28 8.76; H12 6.96 12.99 8.59; H13 6.20 12.02 9.87; O14 9.79 9.68 9.06; C15 9.75 8.51 8.22; C16 10.75 8.75 7.11; C17 10.05 7.25 9.02; H18 8.74 8.43 7.79; H19 10.73 7.92 6.40; H20 11.76 8.83 7.53; H21 10.52 9.67 6.58; H22 11.03 7.34 9.50; H23 10.05 6.38 8.37; H24 9.30 7.08 9.79; O25 9.60 8.73 12.17; C26 9.32 9.12 13.53; C27 10.00 8.09 14.41; C28 7.82 9.18 13.78; H29 9.75 10.11 13.72; H30 11.07 8.05 14.19; H31 9.57 7.10 14.24; H32 9.88 8.35 15.47; H33 7.36 8.22 13.54; H34 7.35 9.95 13.16; H35 7.61 9.43 14.82"}, {"state": "SnF₄", "formula": "SnF₄", "bonded_neighbours_Å": {"Sn1": "F5 1.88, F4 1.88, F2 1.88, F3 1.88"}, "bader_charges_e": {"Sn1": 2.72, "F5": -0.68}}]}, "run_times": ["r²SCAN+rVV10 relaxation in our DFT code, with the learned potential PET-MAD choosing the steps, 19 runs (151 to 186 atoms): 72 to 661 s each on 16 vCPUs (AMD EPYC, AMD EPYC 9755, Intel Xeon, Intel Xeon 6975P-C).", "r²SCAN+rVV10 single point in our DFT code, with a search for lower electronic states, 19 runs (151 to 186 atoms): 98 to 300 s each on 16 vCPUs (AMD EPYC, AMD EPYC 9755, Intel Xeon, Intel Xeon 6975P-C).", "search for low forms with the learned potential PET-MAD and D3(BJ), 9 runs (151 to 186 atoms): 1,717 to 5,797 s each on 16 vCPUs (AMD EPYC, Intel Xeon).", "search for low forms with the learned potential PET-MAD and D3(BJ) (156 atoms): 2,001 s on 32 vCPUs (Intel Xeon).", "rev-vdW-DF2 single point in our DFT code, with a search for lower electronic states, 5 runs (151 to 186 atoms): 67 to 197 s each on 16 vCPUs (AMD EPYC, AMD EPYC 9755, Intel Xeon).", "RPBE single point in our DFT code, with a search for lower electronic states, 5 runs (151 to 186 atoms): 55 to 147 s each on 16 vCPUs (AMD EPYC, AMD EPYC 9755, Intel Xeon).", "HSE06-D3(BJ) single point in our DFT code, with a search for lower electronic states (156 atoms): 15 s on one H200.", "ωB97M-V single point in our DFT code, with a search for lower electronic states (156 atoms): 35 s on one H200.", "HSE06-D3(BJ) single point in our DFT code, with a search for lower electronic states, 2 runs (176 to 186 atoms): 23 to 26 s each on one H100.", "ωB97M-V single point in our DFT code, with a search for lower electronic states (176 atoms): 43 s on one H100.", "search for a molecule's low forms with the learned potential OrbMol-v2, 4 runs (2 to 35 atoms): 13 to 128 s each on 8 vCPUs (AMD EPYC, Intel Xeon).", "r²SCAN+rVV10 relaxation of a molecule in our DFT code, with the learned potential OrbMol-v2 choosing the steps, 4 runs (2 to 35 atoms): 12 to 110 s each on 16 vCPUs (AMD EPYC, Intel Xeon).", "r²SCAN+rVV10 single point of a molecule in our DFT code, with a search for lower electronic states, 3 runs (2 to 12 atoms): 32 to 40 s each on 8 vCPUs (AMD EPYC).", "rev-vdW-DF2 single point of a molecule in our DFT code, with a search for lower electronic states, 3 runs (2 to 12 atoms): 18 to 24 s each on 8 vCPUs (AMD EPYC).", "RPBE single point of a molecule in our DFT code, with a search for lower electronic states, 3 runs (2 to 12 atoms): 9 to 14 s each on 8 vCPUs (AMD EPYC).", "HSE06-D3(BJ) single point of a molecule in our DFT code, with a search for lower electronic states, 2 runs (2 to 12 atoms): 19 to 32 s each on 8 vCPUs (AMD EPYC).", "a run of our DFT code that needed more memory (12 atoms): 41 s on 8 vCPUs (AMD EPYC).", "ωB97M-V single point of a molecule in our DFT code, with a search for lower electronic states, 2 runs (5 to 12 atoms): 13 to 16 s each on one H200.", "ωB97M-V single point of a molecule in our DFT code, with a search for lower electronic states (2 atoms): 66 s on 8 vCPUs (AMD EPYC).", "HSE06-D3(BJ) single point in our DFT code, with a search for lower electronic states, 2 runs (151 atoms): 732 to 964 s each on 16 vCPUs (AMD EPYC, Intel Xeon).", "ωB97M-V single point in our DFT code, with a search for lower electronic states, 2 runs (151 atoms): 1,204 to 1,850 s each on 16 vCPUs (AMD EPYC, Intel Xeon).", "r²SCAN+rVV10 single point of a molecule in our DFT code, with a search for lower electronic states (35 atoms): 59 s on 16 vCPUs (AMD EPYC).", "rev-vdW-DF2 single point of a molecule in our DFT code, with a search for lower electronic states (35 atoms): 81 s on 16 vCPUs (AMD EPYC 9755).", "RPBE single point of a molecule in our DFT code, with a search for lower electronic states (35 atoms): 43 s on 16 vCPUs (AMD EPYC 9755).", "HSE06-D3(BJ) single point of a molecule in our DFT code, with a search for lower electronic states (35 atoms): 20 s on one H100.", "ωB97M-V single point of a molecule in our DFT code, with a search for lower electronic states (35 atoms): 31 s on one H100.", "HSE06-D3(BJ) single point of a molecule in our DFT code, with a search for lower electronic states (5 atoms): 10 s on one H200."]}